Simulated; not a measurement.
{"formula": "Pd4In3Al", "space_group": "R3", "property": "optical response and colour of a metal", "method": {"name": "r²SCAN", "program": "dft", "known_error": "In our tests on 21 metals, its reflectance near 633 nm missed the measured one by 4 percentage points in the median, but by 19 to 28 in copper, TiN and AuAl₂, and in an earlier test by 38 in VN."}, "notes": ["The spectrum is that of independent particles, without local fields or spin–orbit coupling. The free electrons' damping isn't calculated, but taken as 0.1 eV. The transitions between bands are smeared by 0.1 eV, and their lifetimes, which would smooth peaks and dips, are left out.", "A reflectance is a flat surface's at normal incidence, and the colour is that of its mirror reflection in daylight. They and ε are means over polarisations. The film is free-standing and has that mean ε, and the sunlight is AM1.5G. The sphere is far smaller than the wavelength, and a value for a range is a mean over photon energy.", "The lowest plasmon is taken as the first energy at which ε₁ rises through zero with an ε₂ under 2, or under 5 if that zero is sharp. The strongest peak of energy loss can lie far higher. Over 8 eV ε₁ often grazes zero, so the plasmon can be many eV wide, and another zero could have counted. Its energy hasn't been tested against measurement."], "caution": "The crystal's structure or ground state is in some doubt; see the notes after the results.", "structure": {"cell": {"a": 7.361, "c": 8.721}, "sites": [["Pd", "3a", 0, 0, 0], ["Pd", "9b", 0.0339, 0.7732, 0.4942], ["In", "9b", 0.108, 0.3968, 0.9165], ["Al", "3a", 0, 0, 0.7083]], "relaxed_in": "r²SCAN", "starting_structure": "a calculated one from the Open Quantum Materials Database"}, "values": {"unscreened_plasma_energy_of_free_electrons_eV": 5.02, "polarisation_of_plasmon_and_onset": "none, as they are those of the mean ε", "lowest_plasmon_eV": 12.15, "interband_onset_eV": null, "reflectance_percent": {"450 nm": 52, "550 nm": 58, "633 nm": 60, "650 nm": 59}, "permittivity_at_633_nm": {"ε1": -4.8, "ε2": 22}, "interband_ε2": {"0.5 eV": 61, "0.75 eV": 35, "1 eV": 23, "1.25 eV": 27, "1.5 eV": 27, "2 eV": 21, "3 eV": 12, "5 eV": 6.0}, "plasmonic_quality_−ε1/ε2_at_633_nm": 0.22, "colour_CIELAB": {"L*": 81, "a*": -1, "b*": 5, "C*": 5}, "sunlight_absorbed_by_an_opaque_piece_percent": 38, "daylight_through_a_10_nm_film_percent": 24, "width_of_hyperbolic_range_eV": 0.0, "absorption_of_a_small_sphere_in_water_um2_per_um3": {"400 to 700 nm": 18, "700 to 1350 nm": 5.4}, "mean_interband_ε2_from_800_to_2500_nm": 33}, "ground_state": {"method": "r²SCAN", "program": "dft", "energy_above_hull_meV_per_atom": 38, "magnetic_order": "none"}, "notes_on_the_results": {"notes": ["With the transitions between bands, the lowest plasmon lies at 12.15 eV, where the mean ε₁ rises through zero and ε₂, with the free electrons' part, is 1.6.", "The mean ε₂ of the transitions between bands is already over 1 at 0.3 eV, the lowest energy that is looked at, so no onset is given. A clear window, in which it stays under 1 just above the plasmon, is looked for only where the plasmon lies under 5 eV.", "The absorption of a small sphere of it in water has no strong, clear peak between 0.5 and 5 eV, but rises to 72 μm² per μm³ by 5 eV. The sphere's plasmon needs ε₁ near −3.5 and a small ε₂.", "From 1.26 eV to 1.43 eV, ε₁ is negative for one polarisation and positive for another. But to count as hyperbolic it has to be larger in size than ε₂ in both, and no such range is 0.05 eV wide. Within that stretch it comes nearest at 1.32 eV, where ε is −3.6 + 31i across c and 1.1 + 25i along c.", "The remaining notes are on the crystal's structure and ground state.", "Another structure of this formula, one from Alexandria in space group P4/mmm, lies 15 meV per atom below the crystal."]}, "run_times": {"this_property": ["r²SCAN single point with independent-particle optics (8 atoms, 432 k-points, 120 bands, k·p interpolation between the k-points): 3.2 min on 4 vCPUs (Intel Xeon)."]}}